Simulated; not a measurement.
{"formula": "CsAuNpS3", "space_group": "Cmcm", "property": "relaxed structure and formation energy", "method": {"name": "r²SCAN+rVV10", "program": "dft", "known_error": "On compounds of Pa to Cm in our tests, with or without rVV10, it missed over 50 measured formation enthalpies by 0.07 to 0.08 eV per atom and 147 volumes by 2.2% on average."}, "notes": ["A learned potential took the relaxation's first steps, and DFT finished it. No distortion of lower symmetry was looked for, except any that an order of spins or orbitals brings, so the crystal may be unstable against one.", "The values with spin–orbit coupling rest on a further run, with no atom moved and the spins started along c. All the others leave it out. With Pa to Cm we haven't tested the coupling's effect on the formation energy against measurement, and it can differ much between functionals and between programs.", "The hull is built from a list of measured and predicted phases of these elements, in the same method. Most of those were relaxed by a learned potential and then loosely by DFT, which in a few left the potential's cell as it was.", "In our tests the cohesive energies of 22 transition metals missed by 0.4 eV per atom on average, and a compound carries its elements' errors in proportion.", "In our tests the cohesive energies of Th to Cm missed by up to 1 eV per atom.", "A label such as S1 counts that element's sites, in the structure's order.", "The formation energy is relative to bcc Cs, fcc Au, α-Np and orthorhombic S₈.", "Our list of phases has no other structure of this formula, so none was compared.", "A partly filled 5f shell has several states in r²SCAN, and a calculation can end in one that is up to 0.1 eV per atom above the lowest, with another gap and another ranking of the magnetic orders.", "The moments on neptunium are the spins alone, without the orbital moment, which opposes the spin and is usually as large or larger. The real moments on neptunium, and their order, may be quite different, or they may vanish.", "Neptunium has no stable isotope, so this crystal is radioactive.", "r²SCAN+rVV10 can choose the wrong magnetic order, or give one to a crystal that really has none."], "caution": "Some of these results are doubtful; see the notes after them.", "structure": {"cell": {"a": 4.076, "b": 15.258, "c": 10.354}, "sites": [["Cs", "4c", 0, 0.2588, 0.25], ["Au", "4c", 0, 0.5508, 0.25], ["Np", "4a", 0, 0, 0], ["S", "4c", 0, 0.945, 0.25], ["S", "8f", 0, 0.3825, 0.5385]], "relaxed_in": "r²SCAN+rVV10", "before_relaxation": {"source": "a calculated one from the Open Quantum Materials Database", "space_group": "Cmcm", "cell": {"a": 4.1, "b": 15.488, "c": 10.363}, "sites": [["Cs", "4c", 0, 0.2581, 0.25], ["Au", "4c", 0, 0.549, 0.25], ["Np", "4a", 0, 0, 0], ["S", "4c", 0, 0.9451, 0.25], ["S", "8f", 0, 0.3865, 0.5361]]}}, "values": {"formation_energy_eV_per_atom": -1.416, "energy_above_hull_meV_per_atom": 0, "cohesive_energy_eV_per_atom": 4.54, "band_gap_eV": 0.85, "gap_is_direct": false, "least_direct_gap_eV": 0.89, "density_g_per_cm3": 6.84, "volume_Å3_per_atom": 26.83, "magnetic_order": "ferromagnetic", "kind_of_order_is_decided_in_this_method": false, "net_moment_μB_per_formula_unit": 3.0, "formation_energy_with_spin_orbit_eV_per_atom": -1.404, "band_gap_with_spin_orbit_eV": 0.77, "dimensions_of_bonding": 3, "is_polar": false, "nearest_neighbours_Å": {"Au–S": 2.41, "Np–S": 2.72, "Cs–S": 3.5}, "neighbours": {"Cs": "8 S (2 at 3.50, 2 at 3.53 and 4 at 3.69 Å)", "Au": "4 S (2 at 2.41 and 2 at 2.60 Å) [AuS₄ tetrahedron, angles 103 to 130°]", "Np": "6 S (2 at 2.72 and 4 at 2.74 Å) [NpS₆ octahedron, angles 84 to 96°]", "S1": "2 Au at 2.60 Å, 2 Np at 2.72 Å and 2 Cs at 3.50 Å", "S2": "1 Au at 2.41 Å, 2 Np at 2.74 Å and 3 Cs (1 at 3.53 and 2 at 3.69 Å)"}, "shortest_distances_of_other_pairs_Å": {"Au–Np": 3.38, "Cs–Au": 3.77}, "lowest_mixture_of_other_formulas": [{"formula": "Np3S5", "space_group": "Pnma", "share_of_atoms": 0.444, "formation_energy_eV_per_atom": -2.07, "structure_is_from": "the Materials Project"}, {"formula": "CsAuS", "space_group": "Cmcm", "share_of_atoms": 0.333, "formation_energy_eV_per_atom": -0.89, "structure_is_from": "the Materials Project"}, {"formula": "CsAuS2", "space_group": "P4/mbm", "share_of_atoms": 0.222, "formation_energy_eV_per_atom": -0.712, "structure_is_from": "our own calculations"}], "energy_above_that_mixture_meV_per_atom": -41}, "notes_on_the_results": {"notes": ["Through its 4 S, Au shares edges with 4 Np, and corners with 2 Au (Au–S–Au 103°). Through its 6 S, Np shares edges with 4 Au and 2 Np, and corners with 2 Np (Np–S–Np 144°). That count leaves out Cs.", "The relaxed crystal is itself among the listed phases, one from Alexandria.", "The magnetic order is undecided, since the lowest states are too close to rank with confidence.", "The band gap is indirect, from the zone-boundary point k = (0, 1, 0) to the zone-boundary point k = (0.5, 0.5, 0.5). Both edges of the gap belong to the majority spin. The least direct gap within one spin lies at the zone-boundary point k = (0, 1, 0). r²SCAN puts the filled 5f levels of neptunium too high and the empty ones too low, so the real gap may be much wider than r²SCAN's. Here k is in the reciprocal axes of the conventional cell."]}, "run_times": {"relaxation_and_ground_state": ["The learned potential PET-OMat, first guess at the structure, which DFT may not use (12 atoms): 14 s on 4 vCPUs (AMD EPYC).", "r²SCAN+rVV10 single point, 4 runs (12 atoms, 48 k-points): from 38 s (light settings) to 2.8 min (spin-polarised, light settings) on 4 vCPUs (Intel Xeon), summing to 6.6 min.", "r²SCAN+rVV10 single point, 11 runs (spin-polarised): from 28 s to 94 s (both of those: 24 atoms, 24 k-points, light settings) on 16 vCPUs, summing to 11 min.", "r²SCAN+rVV10 relaxation (12 atoms, 81 k-points, spin-polarised, 8 steps): 4.2 min on 16 vCPUs (Intel Xeon).", "r²SCAN+rVV10 single point with band energies, 3 runs (12 atoms, spin-polarised): from 60 s (120 k-points, bands at 100 k-points) to 84 s (48 k-points, bands at 14 k-points) on 16 vCPUs (Intel Xeon), summing to 3.5 min.", "r²SCAN+rVV10+SOC single point with band energies (12 atoms, 48 k-points, bands at 14 k-points): 2.9 min on 16 vCPUs (Intel Xeon).", "Together these used 6.1 vCPU-hours."]}}